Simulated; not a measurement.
{"formula": "ZnSe", "space_group": "P6_3mc", "property": "second-order optical susceptibility", "method": {"name": "r²SCAN perturbation theory to third order, for the electrons at low frequency with the ions held", "program": "The DFT code, with our own scripts for the figures over directions", "known_error": "In our tests on 17 crystals with gaps over 1.5 eV in r²SCAN, a main entry was typically 15% from the one measured with infrared light and at worst 3 times it, in NaNO₂, and small entries were far rougher."}, "notes": ["The response has local fields but no excitons, and keeps r²SCAN's own gap, which is about 1.9 eV on its k-mesh, though a mesh can miss the band edges.", "d is half of χ⁽²⁾, in Voigt's notation with x along a and z along c. Symmetry, and Kleinman's at low frequency, gives the entries that aren't listed, and all change sign in the inverted crystal.", "A powder's d is Kurtz and Perry's root mean square over orientations, which ignores phase matching. The largest d is a size, without its sign.", "The remaining notes are on the crystal's structure and ground state.", "A crystal with this formula and space group has been made, but this one began from another, predicted structure, and needn't have the same arrangement of atoms.", "The gap in r²SCAN is typically 20 to 30% too narrow, by our tests."], "values": {"powder_d_pm_per_V": 13.6, "largest_d_with_pump_and_harmonic_polarised_alike_pm_per_V": 25.8, "light_polarised_for_that_d": "along c", "d_pm_per_V": {"d33": 25.8, "d31": -12.1}, "refractive_indices_for_light_polarised": {"across c": 2.523, "along c": 2.527}, "miller_ratio_pm_per_V": 0.088}, "measured": ["Measured on ZnSe (F-43m): refractive index 2.4 (infrared).", "Measured on ZnSe (F-43m): refractive index 2.44 (in the infrared).", "Measured on ZnSe (F-43m): refractive index 2.4 (mean value).", "Measured on ZnSe (F-43m): refractive index 2.4 (at 2500 nm)."], "structure": {"cell": {"a": 4.005, "c": 19.65}, "sites": [["Zn", "2a", 0, 0, 0], ["Zn", "2b", "1/3", "2/3", 0.1669], ["Zn", "2b", "1/3", "2/3", 0.8333], ["Se", "2a", 0, 0, 0.1251], ["Se", "2b", "1/3", "2/3", 0.2917], ["Se", "2b", "1/3", "2/3", 0.9581]], "relaxed_in": "r²SCAN", "starting_structure": "a calculated one from the Alexandria database"}, "ground_state": {"method": "r²SCAN", "program": "dft", "energy_above_hull_meV_per_atom": 0, "magnetic_order": "none"}, "notes_on_the_results": {"notes": ["Miller's ratio is the powder's d over the cube of the mean linear susceptibility. The run bounds its own numerical error at 0.03 pm/V in an entry of d."]}, "run_times": {"this_property": ["r²SCAN DFPT Raman tensors and χ⁽²⁾ with their ground state (12 atoms, 72 k-points, 432-point k-mesh for the density and further k-points of its own for the field's response): 5.1 min on 16 vCPUs (AMD EPYC)."]}}